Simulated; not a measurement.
{"formula": "LaIr3Sn2", "space_group": "P6/mmm", "property": "relaxed structure and formation energy", "method": {"name": "r²SCAN", "program": "our DFT code", "known_error": "On alloys and other crystals with few anions or none in our tests, it missed measured formation enthalpies by 0.05 eV per atom and volumes by 1.5% on average. Its competing phases and elements may have used any of our builds. Put on one zero, their energies agreed within 0.13 meV per atom in nine of ten, but about one magnetic run in fifty ended in another state."}, "notes": ["A learned potential took the relaxation's first steps, and DFT finished it. No distortion of lower symmetry was looked for, except any that an order of spins or orbitals brings, so the crystal may be unstable against one.", "The values with spin–orbit coupling rest on a further run, with no atom moved. All the others leave it out. In our tests on six compounds, our DFT code and VASP differed by 0.01 eV per atom on average in the coupling's effect on the formation energy.", "The hull is built from a list of measured and predicted phases of these elements, in the same method. Most of those were relaxed by a learned potential and then loosely by DFT, which in a few left the potential's cell as it was.", "In our tests the cohesive energies of 22 transition metals missed by 0.4 eV per atom on average, and a compound carries its elements' errors in proportion.", "The states at the Fermi level are averaged over about 0.1 eV.", "The formation energy is relative to double hcp La, fcc Ir and grey Sn.", "Our list of phases has no other structure of this formula, so none was compared.", "r²SCAN puts grey tin, the reference for Sn, about 0.1 eV per atom too far below white tin, the metal (against the real difference in Mehl et al., arXiv:2010.07168). So a metal's formation energy can be about 0.1 eV too high for each Sn atom, as our fit to measured intermetallics also finds, with a wide scatter. That changes its energy above the hull only where elemental Sn is a competing phase."], "structure": {"cell": {"a": 5.83, "c": 4.112}, "sites": [["La", "1a", 0, 0, 0], ["Ir", "3g", 0.5, 0, 0.5], ["Sn", "2c", "1/3", "2/3", 0]], "relaxed_in": "r²SCAN", "before_relaxation": {"source": "a calculated one from the Alexandria database", "space_group": "P6/mmm", "cell": {"a": 5.838, "c": 4.171}, "sites": [["La", "1a", 0, 0, 0], ["Ir", "3g", 0.5, 0, 0.5], ["Sn", "2c", "1/3", "2/3", 0]]}}, "values": {"formation_energy_eV_per_atom": -0.492, "energy_above_hull_meV_per_atom": 75, "cohesive_energy_eV_per_atom": 5.8, "band_gap_eV": 0.0, "states_at_fermi_level_per_eV_per_atom": 0.46, "unenhanced_sommerfeld_coefficient_mJ_per_K2_per_mol_of_atoms": 1.08, "density_g_per_cm3": 13.08, "volume_Å3_per_atom": 20.17, "magnetic_order": "none", "formation_energy_with_spin_orbit_eV_per_atom": -0.471, "band_gap_with_spin_orbit_eV": 0.0, "states_at_fermi_level_with_spin_orbit_per_eV_per_atom": 0.42, "dimensions_of_bonding": 3, "is_polar": false, "nearest_neighbours_Å": {"Ir–Sn": 2.66, "La–Sn": 3.37}, "neighbours": {"La": "6 Sn at 3.37 Å, 12 Ir at 3.57 Å and 2 La at 4.11 Å", "Ir": "4 Sn at 2.66 Å, 4 Ir at 2.91 Å and 4 La at 3.57 Å", "Sn": "6 Ir at 2.66 Å, 3 La at 3.37 Å and 3 Sn at 3.37 Å"}, "lowest_mixture_of_other_formulas": [{"formula": "LaIr2Sn2", "space_group": "P4/nmm", "share_of_atoms": 0.833, "formation_energy_eV_per_atom": -0.68, "structure_is_by_analogy": true}, {"formula": "Ir", "share_of_atoms": 0.167}], "energy_above_that_mixture_meV_per_atom": 75}, "notes_on_the_results": {"notes": ["The relaxed crystal is itself among the listed phases, one built by analogy with a form of LaIr₃Ge₂.", "No lower state came from starting with parallel spins."]}, "run_times": {"relaxation_and_ground_state": ["The learned potential PET-MAD, first guess at the structure, which DFT may not use (6 atoms): 17 s on 4 vCPUs (Intel Xeon).", "Our DFT code, r²SCAN single point, 5 runs (6 atoms): from 5 s (324 k-points, light settings) to 10 s (972 k-points) on 4 vCPUs (AMD EPYC), summing to 37 s.", "Our DFT code, r²SCAN relaxation (6 atoms, 441 k-points, 4 steps): 9 s on 4 vCPUs (AMD EPYC).", "Our DFT code, r²SCAN relaxation (6 atoms, 972 k-points, 4 steps): 5 s on 16 vCPUs (AMD EPYC).", "Our DFT code, r²SCAN single point with band energies (6 atoms, 490 k-points, bands at 164 k-points): 10 s on 4 vCPUs (AMD EPYC).", "Our DFT code, r²SCAN single point with density of states (6 atoms, 175 k-points, 1,400-point k-mesh for the density of states): 9 s on 4 vCPUs (AMD EPYC).", "Our DFT code, r²SCAN+SOC single point with density of states (6 atoms, 175 k-points, 1,400-point k-mesh for the density of states): 15 s on 16 vCPUs (Intel Xeon).", "Together these used 11 vCPU-minutes."]}}